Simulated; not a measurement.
{"formula": "PbUO4", "space_group": "Pbcm", "property": "point defect", "of": {"defect": "Fe on U's site"}, "method": {"name": "HSE06 supercell at one k-point, with the atoms held where r²SCAN left them after a search in PBEsol, and corrected for its size", "program": "VASP 6.6.1, with our DFT code for the band gap and the permittivities, and pydefect 0.10.1 for the correction", "known_error": "Twelve levels of V to Ni in five semiconductors, none an oxide or halide, lay 0.2 eV too near the valence band on average and up to 0.75."}, "notes": ["Charges from +4 to −4 were calculated, in a supercell of 48 atoms whose images lie 9.7 Å apart. There, at one mean-value k-point, away from Γ, VASP relaxed 46 defect structures with PBEsol, and then, with r²SCAN, the best at each charge that the defect held. A relaxation stops, often at its first step in the second functional, once it is predicted to gain under 4 meV more in the first or 8 meV in the second, and that gain is counted. One that runs out of steps may have up to 50 meV left. The size correction (after Kumagai and Oba) uses a static permittivity of 24 to 52 by axis.", "Only the nearest neighbours are listed, so longer bonds may be left out.", "The remaining notes are on the crystal's structure and ground state.", "Where empty 5f levels set the gap, that in r²SCAN can be far narrower than a hybrid functional's, and we haven't tested it against measurement.", "With spin–orbit coupling a gap in r²SCAN is usually too narrow, so it needn't be nearer the real one than the gap without."], "caution": "Some of these results are doubtful; see the notes after them.", "values": {"host_band_gap_eV": 3.14, "stable_charges": null, "transition_levels": [{"charges": "+4/-1", "above_valence_band_eV": null, "below_conduction_band_eV": null}, {"charges": "-1/-2", "above_valence_band_eV": 0.36, "below_conduction_band_eV": 2.78}, {"charges": "-2/-3", "above_valence_band_eV": 0.71, "below_conduction_band_eV": 2.42}, {"charges": "-3/-4", "above_valence_band_eV": 2.63, "below_conduction_band_eV": 0.51}]}, "structure": {"cell": {"a": 5.586, "b": 7.98, "c": 8.248}, "sites": [["Pb", "4d", 0.4947, 0.2049, 0.25], ["U", "4a", 0, 0, 0], ["O", "4c", 0.8425, 0.25, 0], ["O", "4d", 0.1357, 0.0395, 0.25], ["O", "8e", 0.2963, 0.0863, 0.5782]], "relaxed_in": "r²SCAN", "starting_structure": "a calculated one from the Materials Project"}, "ground_state": {"method": "r²SCAN", "program": "our DFT code", "energy_above_hull_meV_per_atom": 0, "magnetic_order": "none"}, "notes_on_the_results": {"notes": ["VASP then ran HSE06 on ten of the defect's structures and on the perfect cell, with the atoms held. Those are the states that were stable in r²SCAN or might become so, with any other spin that lay lowest in PBEsol but that neither of the two could hold, and the hybrid hasn't tested any other charge. The valence-band top is the perfect cell's highest level, moved by r²SCAN's step from its k-point to the true top, and the gap of 3.1 eV is HSE06's by our DFT code. These values leave out spin–orbit coupling, which narrows the ground state's gap by 0.31 eV.", "As the Fermi level rises through the gap, the defect's charge seems to go from +4 to −1, then −2, then −3, then −4. (+4/−1) isn't settled: at a charge of 0, a further hole may well be held like the one before it, but this method can't show by how much. Whatever that state's energy, the charges +1 and −1 cross 0.23 eV above the valence-band top and 2.91 eV below the conduction-band bottom, so the acceptor level is at least that deep. The charge of +4 may not be stable at all, since the state at a charge of 0 may lie lower. (−1/−2) lies 0.36 eV above the valence-band top and 2.78 eV below the conduction-band bottom. (−2/−3) lies 0.71 eV above the valence-band top and 2.42 eV below the conduction-band bottom. (−3/−4) lies 2.63 eV above the valence-band top and 0.51 eV below the conduction-band bottom.", "Counting from the valence-band top, the study from r²SCAN's energies, in the same gap, has (+4/−1) at 0.35 eV; (−1/−2) at 0.87 eV; (−2/−3) at 1.30 eV; (−3/−4) at 2.49 eV. Not all of that study's levels are settled.", "At a charge of −4, with four unpaired electrons and 66% of the atoms' spin on one Fe, it has 6 O at 1.96 to 2.12 Å, where U had 6 O at 1.90 to 2.22 Å. At a charge of −3, with five unpaired electrons and 86% of the atoms' spin on one Fe, it has 6 O at 1.95 to 2.12 Å, where U had 6 O at 1.90 to 2.22 Å. At a charge of −2, with four unpaired electrons and 91% of the atoms' spin on one Fe, it has 6 O at 1.80 to 2.11 Å, where U had 6 O at 1.90 to 2.22 Å. At a charge of −1, with three unpaired electrons and 90% of the atoms' spin on one Fe, it has 6 O at 1.84 to 1.94 Å, where U had 6 O at 1.90 to 2.22 Å. At a charge of +4, it has 4 O at 1.63 to 1.70 Å, where U had 6 O at 1.90 to 2.22 Å (of which 2 O are now 2.58 to 3.61 Å away), and lies 0.9 Å off the site, and one O atom has moved 1.5 Å towards the defect's site, and two O have formed a bond of 1.36 Å.", "At a charge of +3, HSE06 leaves a force of 2.5 eV/Å, net of any in the perfect cell, on an atom of a localised state that misses being stable by 0.06 eV, so that state might gain up to some tenths of an eV by relaxing.", "At a charge of +4 at least one starting structure didn't settle, or rearranged the whole cell, and is left out. Where Fe has a partly filled d or f shell, its levels are less sure, since its structures and spins come from semilocal functionals, and a hybrid too can misplace such a shell. Much of the conduction-band bottom lies on U, whose 5f levels r²SCAN misplaces, so the defect's levels are less sure than usual.", "These further numbers aren't settled. By HSE06's own states, at +4, +3, +2, +1, 0, −1, −2, −3 and −4, (0/−1) lies 0.36 eV inside the valence band, and (+4/−1) lies 0.34 eV above the valence-band top.", "In the study in r²SCAN, the last electron at a charge of −4 is bound hardly more deeply, if at all, than one that traps itself in the perfect crystal, which gains 0.63 eV with its self-interaction avoided. So it may belong or pass to the host, and that charge may not be stable. In such a compound of Pb, HSE06's gap may be too wide as well as too narrow, and the levels' depths err with it."]}, "run_times": {"this_property": ["Our DFT code, r²SCAN single point (24 atoms, 24 k-points): 27 s on 4 vCPUs (AMD EPYC).", "Our DFT code, HSE06 single point (24 atoms, 36 k-points): 97 s on 16 vCPUs (AMD EPYC).", "Our DFT code, r²SCAN single point with band energies (24 atoms, 54 k-points, bands at 4 k-points): 12 s on 4 vCPUs (AMD EPYC).", "Our DFT code, r²SCAN DFPT Γ-point phonons, permittivity and Born charges with their ground state (24 atoms, 48 k-points, 192-point k-mesh for the field's response in a reduced basis): 17 min on 16 vCPUs (AMD EPYC).", "pydefect, finite-size charge corrections, 60 runs: 1 to 3 s each on 4 vCPUs, summing to 2.1 min.", "Its runs, timed or not, include those on the perfect crystal, and the semilocal search for the defect's structures."]}}